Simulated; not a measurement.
{"formula": "Ta2Cr3B4", "space_group": "P2_1/c", "property": "Bader charges", "method": {"name": "r²SCAN, with Bader's analysis of the density", "program": "our DFT code", "known_error": "In our tests on over 100 crystals, our DFT code's and VASP's mean charges of an element differed by 0.01 e in the median, and by about 0.3 e at most, in perchlorates, where our DFT code's match a calculation with all the electrons."}, "notes": ["Sites are numbered by element in the order of the structure's list, and are given only where an element's atoms differ by 0.05 e or more.", "A Bader charge is not an oxidation state: in a salt it's usually smaller, and in an alloy it also counts how the atoms share the space.", "Our own script averages the atoms' charges, and gives any maximum of the density on a bond between two like atoms of a non-metal or metalloid to those atoms.", "Electrons between the atoms, as in an electride, count as an atom's unless the density has a maximum there.", "The values leave out spin–orbit coupling."], "values": {"mean_charges_e": {"Ta": 1.37, "Cr": 0.72, "B": -1.22}, "charges_of_unlike_sites_e": {"Cr1": 0.64, "Cr2": 0.75}, "mean_basin_volumes_Å3": {"Ta": 11.9, "Cr": 9.0, "B": 9.5}}, "structure": {"cell": {"a": 5.763, "b": 5.775, "c": 5.622, "beta": 108.16}, "sites": [["Ta", "4e", 0.3047, 0.1715, 0.4241], ["Cr", "2a", 0, 0, 0], ["Cr", "4e", 0.2489, 0.6798, 0.2512], ["B", "4e", 0.0006, 0.1145, 0.6167], ["B", "4e", 0.4261, 0.5351, 0.6231]], "relaxed_in": "r²SCAN", "starting_structure": "a calculated one from the Alexandria database"}, "ground_state": {"method": "r²SCAN", "program": "our DFT code", "energy_above_hull_meV_per_atom": 0, "magnetic_order": "none"}, "run_times": {"this_property": ["Our DFT code, r²SCAN single point with Bader charges (18 atoms, 504 k-points): 25 s on 16 vCPUs (AMD EPYC)."]}}